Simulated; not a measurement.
{"title": "BH₃(g) → BH₂* + H*, at the two atoms of one dimer (bare Si and bare Si) on Si(001)-2×1, strained by +3.0% in its plane", "sort": "dissociative adsorption", "process": "epitaxy on Si from the vapour, or its doping, pretreatment or contamination", "equation": "BH₃(g) → BH₂* + H*", "surface": "Si(001)-2×1, strained by +3.0% in its plane: rows of dimers, eight to a cell. It is clean. The site is the two atoms of one dimer (Si and Si), which are bare. In the equation, * marks a group on the surface.", "molecules": ["borane"], "series": [{"series": "dissociative adsorption, as the strain changes (reaction: BH₃(g) → BH₂* + H*; crystal: Si; face: (001)-2×1; cover of the other sites: none; at the two atoms of one dimer (bare Si and bare Si))", "what_changes": "the strain", "here": "strained by +3.0% in its plane"}, {"series": "dissociative adsorption, as the reaction changes (crystal: Si; face: (001)-2×1; cover of the other sites: none; strain: strained by +3.0% in its plane; at the two atoms of one dimer (bare Si and bare Si))", "what_changes": "the reaction", "here": "BH₃(g) → BH₂* + H*"}], "method": {"slab": "The slab has 7 atomic layers, and was built, before its strain, at the bulk's r²SCAN+rVV10 lattice constants. Its lowest two layers are held, as is the underside's ending of H. The top's reconstruction and cover were chosen, and weren't tested against others. For this record DFT relaxed all but the 64 held atoms of the slab's 144 (Si₁₁₂H₃₂), in a periodic cell of 15.84 by 15.84 Å at 90° (2.51 nm²) that is 25 Å high.", "dft": "Plane-wave PAW DFT in our DFT code, with a cutoff of 510 eV (around which the plane waves fade out), the single k-point (0.25, 0.25), Gaussian smearing of 0.02 eV and a dipole correction. Each gas is one molecule in a box, at the same cutoff. Structures were converged on r²SCAN+rVV10's own forces, to 0.03 eV/Å unless a doubt says otherwise, by our optimiser, in which a learned potential only chooses the next point. Each energy is then a single point with a search for lower electronic states, magnetic ones included. The values in HSE06-D3(BJ), rev-vdW-DF2 and RPBE are such single points on r²SCAN+rVV10's structures, and not those methods' own minima or saddles. RPBE has no dispersion term, so can put a state that dispersion binds, as it does a large adsorbed molecule, far too high.", "search": "Paths were searched with the potential PET-MAD (PET-MAD-S 1.6, learned from r²SCAN without spin), with D3(BJ) added. From 2 choices of reacting atoms it relaxed 214 poses with the bonds half made, tried to climb from 26 of them to saddles, and drove the bonds from 20 other starts, and found 21 paths, repeats included. Some of those tries were on this slab with its other bare atoms of group IV capped by H, since the potential can let them catch the fragments. A saddle from there was only a first guess on the bare slab. 3 of the lowest paths were then tried in DFT. The record gives one that runs downhill from the gas if there is one, and otherwise the lowest, preferring those without side reactions. Each saddle has a negative curvature in DFT, and was followed down on both sides. A lower path, or another reaction altogether, may exist. Any barrier between the gas and the path's start wasn't searched for in DFT.", "zero_point_terms": "They are harmonic, from the vibrations of 10 atoms at and around the reacting bonds, with all the others held. Each is for r²SCAN+rVV10's own states, and needn't suit a method whose value is between others.", "warnings": "The optimiser's points go through the program's interface for dynamics, which can warn of a trajectory's energy whenever the search jumps to an unrelated structure. A real change of electronic state at a given structure shows against its single point, and is then listed as a doubt."}, "known_errors": ["This sort of step missed our check against measurements. Against 3 measured activation energies of hydrides' and HCl's sticking on Si(001) and Ge(001), with zero-point terms added and the lowest of our mechanisms for each, r²SCAN+rVV10 was off by 0.33 eV on average (98% of their mean size), and too low in each. On the same structures the error was 0.26 eV (77%) in HSE06-D3(BJ), 0.21 eV (62%) in rev-vdW-DF2, 0.19 eV (57%) in RPBE. An apparent activation energy of sticking is only a rough measure of the saddle's energy from the gas.", "In 94 random steps of this kind, a second search with two to four times the tries found a path more than 0.1 eV lower, or one with no barrier, in 6, where barriers averaged 1.0 eV. Six slower ones hadn't ended, and neither search can find a mechanism that wasn't among its routes.", "On our structures, mostly of non-metals, VASP's single points repeated 133 of r²SCAN+rVV10's barriers to 0.008 eV on average (1% of their mean size), and 159 reaction energies to 0.012 eV (1%). A finer k-mesh moved such values by under 0.01 eV on average (under 1%), and by 0.17 eV at most.", "Energies are electronic ones, extrapolated to no smearing, with no zero-point, thermal or entropy terms and no spin–orbit coupling. They hold for this slab and coverage, and the slab's size wasn't varied for this case."], "doubts": ["Some of these results are doubtful; see the notes after them."], "reacting_bonds": {"site_and_mechanism": "BH₂ goes to a surface Si atom and H to the other", "bonds_to_form": ["B145–Si12", "H146–Si11"], "bonds_to_break": ["B145–H146"]}, "outcome": "One saddle was found on the path.", "values": [{"quantity": "barrier", "definition": "The energy of the saddle less that of the path's start.", "eV": {"r²SCAN+rVV10": 0.08, "HSE06-D3(BJ)": 0.09, "rev-vdW-DF2": 0.06, "RPBE": 0.07}, "agreement": "The slab's 3 methods with dispersion span 0.03 eV.", "zero_point_term_to_add_eV": {"r²SCAN+rVV10": -0.04}}, {"quantity": "saddle's energy from the gas", "definition": "The energy of the saddle less that of the reactants apart. It's negative where the saddle lies below the gas's level.", "eV": {"r²SCAN+rVV10": -2.19, "HSE06-D3(BJ)": -2.13, "rev-vdW-DF2": -1.96, "RPBE": -1.66}, "agreement": "The slab's 3 methods with dispersion agree on the sign, and span 0.23 eV, or 11% of r²SCAN+rVV10's value. RPBE, without dispersion, has the same sign as r²SCAN+rVV10.", "zero_point_term_to_add_eV": {"r²SCAN+rVV10": 0.06}}, {"quantity": "reverse barrier", "definition": "The energy of the saddle less that of the path's end.", "eV": {"r²SCAN+rVV10": 0.03, "HSE06-D3(BJ)": 0.01, "rev-vdW-DF2": 0.03, "RPBE": 0.03}, "agreement": "The slab's 3 methods with dispersion span 0.02 eV.", "zero_point_term_to_add_eV": {"r²SCAN+rVV10": -0.01}}, {"quantity": "adsorption energy", "definition": "The energy of the path's start less that of the reactants apart. It's negative where the gas binds. In that state Si12–B145 formed already, though none of the step's bonds has parted. Only places near the reacting sites were searched.", "eV": {"r²SCAN+rVV10": -2.27, "HSE06-D3(BJ)": -2.21, "rev-vdW-DF2": -2.03, "RPBE": -1.73}, "agreement": "The slab's 3 methods with dispersion agree on the sign, and span 0.24 eV, or 11% of r²SCAN+rVV10's value. RPBE, without dispersion, has the same sign as r²SCAN+rVV10.", "zero_point_term_to_add_eV": {"r²SCAN+rVV10": 0.1}}, {"quantity": "reaction energy", "definition": "The energy of the path's end less that of the reactants apart. It's negative where the step releases energy. The product is the minimum in which this path ends, and may not be the lowest.", "eV": {"r²SCAN+rVV10": -2.22, "HSE06-D3(BJ)": -2.14, "rev-vdW-DF2": -1.99, "RPBE": -1.69}, "agreement": "The slab's 3 methods with dispersion agree on the sign, and span 0.23 eV, or 10% of r²SCAN+rVV10's value. RPBE, without dispersion, has the same sign as r²SCAN+rVV10.", "zero_point_term_to_add_eV": {"r²SCAN+rVV10": 0.07}}, {"quantity": "reaction energy to the lowest product found", "definition": "The same equation's energy, to the lowest product of a separate search over sites and conformers, which a learned potential proposed and DFT relaxed. No path to that product was calculated. This case's series take this value. Its route or site, before it relaxed: BH₂ goes to a surface Si atom and H to the other. In it Si11 is bonded to H146, Si27, Si23 and Si12; Si12 is bonded to B145, Si11, Si28 and Si24; B145 is bonded to H148, H147, Si12, Si24 and Si8; H146 is bonded to Si11.", "eV": {"r²SCAN+rVV10": -2.54, "HSE06-D3(BJ)": -2.32, "rev-vdW-DF2": -2.26, "RPBE": -1.82}, "agreement": "The slab's 3 methods with dispersion agree on the sign, and span 0.28 eV, or 11% of r²SCAN+rVV10's value. RPBE, without dispersion, has the same sign as r²SCAN+rVV10."}], "notes": ["No rate is given, since the barrier or the vibrations that were calculated don't support one."], "states": {"about": "All of these are r²SCAN+rVV10's, unless a key names another method. An atom's number is its place in the cell, and a bonded neighbour is any atom within about 1.3 times the sum of the covalent radii, which at a saddle can be a mere contact. Energies count from the surface before the step, with any arriving gas far away. An imaginary wavenumber is from DFT's curvature along a direction that the optimiser's model gave, so its size is a lower limit. Stiff vibrations are the harmonic ones above 1300 cm⁻¹, of the atoms around the reacting bonds alone. Bader's charges are left out where their basins were doubtful, and on a slab with covalent bonds between like atoms, where their signs can mislead. Löwdin's are on another scale, and are too positive by the electrons that their orbitals miss, as their mean shows. A slab's gap and edges are those of the whole thin slab at its k-points, surface states and underside included, so they aren't the material's own. Those points omit Γ, so they can overstate even the slab's gap, and serve only to compare states. Where a molecule has no bound empty level, its LUMO is a state of its box. The dipole is the whole cell's, and is positive where its positive end is on top.", "in_order": [{"state": "the surface before the step", "is": "a minimum", "bonded_neighbours_Å": {"Si11": "Si12 2.32, Si23 2.37, Si27 2.37", "Si12": "Si11 2.32, Si28 2.39, Si24 2.39"}, "loewdin_charges_e": {"Si11": 0.21, "Si12": -0.12, "mean of all atoms": 0.04}, "gap_eV": {"r²SCAN+rVV10": 0.28, "HSE06-D3(BJ)": 0.64}, "band_edges_from_the_vacuum_eV": {"r²SCAN+rVV10": {"highest_filled": -5.19, "lowest_empty": -4.91}, "HSE06-D3(BJ)": {"highest_filled": -5.35, "lowest_empty": -4.71}}, "dipole_e_Å": -0.34}, {"state": "the arriving gas", "is": "a molecule of BH₃", "lengths_Å": {"B145–H146": 1.19}, "stiff_vibrations_per_cm": [2560, 2691, 2692], "bonded_neighbours_Å": {"B145": "H147 1.19, H148 1.19, H146 1.19", "H146": "B145 1.19"}, "loewdin_charges_e": {"B145": 0.02, "H146": 0.06, "mean of all atoms": 0.05}, "homo_lumo_gap_eV": {"r²SCAN+rVV10": 6.27, "HSE06-D3(BJ)": 7.17}}, {"state": "the path's start", "is": "a minimum", "energy_eV": -2.27, "lengths_Å": {"B145–Si12": 2.03, "H146–Si11": 1.61, "B145–H146": 1.42}, "stiff_vibrations_per_cm": [1321, 1707, 2532, 2627], "bonded_neighbours_Å": {"Si11": "H146 1.61, B145 2.30, Si12 2.35, Si27 2.38, Si23 2.38", "Si12": "B145 2.03, Si11 2.35, Si24 2.37, Si28 2.37", "B145": "H148 1.20, H147 1.20, H146 1.42, Si12 2.03, Si11 2.30", "H146": "B145 1.42, Si11 1.61"}, "loewdin_charges_e": {"Si11": 0.29, "Si12": 0.16, "B145": -0.47, "H146": 0.1, "mean of all atoms": 0.04}, "gap_eV": {"r²SCAN+rVV10": 0.33, "HSE06-D3(BJ)": 0.68}, "dipole_e_Å": -0.38, "other_bonds_since_the_reactants": "Si11–B145 formed"}, {"state": "the saddle", "is": "a saddle", "energy_eV": -2.19, "lengths_Å": {"B145–Si12": 1.97, "H146–Si11": 1.52, "B145–H146": 1.95}, "angles_deg": {"H146–B145–Si12": 101, "B145–H146–Si11": 92}, "imaginary_wavenumber_per_cm": 263, "stiff_vibrations_per_cm": [2019, 2563, 2661], "bonded_neighbours_Å": {"Si11": "H146 1.52, Si27 2.38, Si23 2.38, Si12 2.42, B145 2.51", "Si12": "B145 1.97, Si28 2.37, Si24 2.37, Si11 2.42", "B145": "H147 1.19, H148 1.19, Si12 1.97, Si11 2.51", "H146": "Si11 1.52"}, "loewdin_charges_e": {"Si11": 0.2, "Si12": 0.19, "B145": -0.33, "H146": 0.02, "mean of all atoms": 0.04}, "gap_eV": {"r²SCAN+rVV10": 0.34, "HSE06-D3(BJ)": 0.69}, "dipole_e_Å": -0.35}, {"state": "the path's end", "is": "a minimum", "energy_eV": -2.22, "lengths_Å": {"B145–Si12": 1.95, "H146–Si11": 1.5, "B145–H146": 2.5}, "stiff_vibrations_per_cm": [2132, 2568, 2665], "bonded_neighbours_Å": {"Si11": "H146 1.50, Si27 2.39, Si23 2.39, Si12 2.47", "Si12": "B145 1.95, Si28 2.38, Si24 2.38, Si11 2.47", "B145": "H147 1.19, H148 1.19, Si12 1.95", "H146": "Si11 1.50"}, "loewdin_charges_e": {"Si11": 0.18, "Si12": 0.21, "B145": -0.27, "H146": -0.02, "mean of all atoms": 0.04}, "gap_eV": {"r²SCAN+rVV10": 0.34, "HSE06-D3(BJ)": 0.69}, "dipole_e_Å": -0.33}]}, "structures": {"about": "Positions in Å of the reacting groups and the atoms that hold them, with the vacuum along +z. The slab is periodic in its plane, so two bonded atoms may be printed a cell apart. The minima and saddles are r²SCAN+rVV10's.", "the path's start": "Si11 8.75 7.92 14.55; Si12 11.09 7.92 14.77; Si23 8.06 5.84 13.61; Si24 11.75 5.97 13.60; Si27 8.06 9.99 13.61; Si28 11.75 9.87 13.60; B145 9.99 7.92 16.48; H146 8.61 7.91 16.15; H147 9.99 8.96 17.07; H148 9.99 6.88 17.07", "the saddle": "Si11 8.67 7.92 14.67; Si12 11.09 7.92 14.78; Si23 8.06 5.87 13.61; Si24 11.75 5.97 13.59; Si27 8.06 9.97 13.62; Si28 11.75 9.87 13.60; B145 10.30 7.92 16.58; H146 8.39 7.92 16.16; H147 10.14 8.96 17.14; H148 10.14 6.88 17.14", "the path's end": "Si11 8.64 7.92 14.74; Si12 11.11 7.92 14.79; Si23 8.07 5.89 13.62; Si24 11.75 5.97 13.59; Si27 8.07 9.95 13.62; Si28 11.74 9.87 13.59; B145 10.59 7.92 16.67; H146 8.14 7.92 16.16; H147 10.38 8.96 17.23; H148 10.38 6.88 17.22"}, "notes_on_the_results": {"doubts": ["The program warned of the lowest product in HSE06-D3(BJ) (dispersion reference change).", "In the lowest product the tilts of a row that takes no part no longer alternate. Its energy includes that change, which is the surface's own."]}, "run_times": ["relaxations with the learned potential PET-MAD and D3(BJ) (144 atoms): 67 s on 8 vCPUs (AMD EPYC).", "r²SCAN+rVV10 relaxation in our DFT code, with the learned potential PET-MAD choosing the steps, 11 runs (144 to 148 atoms): 70 to 363 s each on 16 vCPUs (AMD EPYC).", "r²SCAN+rVV10 single point in our DFT code, with a search for lower electronic states, 14 runs (144 to 148 atoms): 185 to 757 s each on 16 vCPUs (AMD EPYC, AMD EPYC 9755, Intel Xeon).", "search for the step's paths with the learned potential PET-MAD and D3(BJ), 2 runs (148 to 162 atoms): 1,833 to 2,384 s each on 16 vCPUs (AMD EPYC).", "r²SCAN+rVV10 relaxation of a molecule in our DFT code, with the learned potential PET-MAD choosing the steps (4 atoms): 18 s on 8 vCPUs (AMD EPYC).", "r²SCAN+rVV10 single point of a molecule in our DFT code, with a search for lower electronic states (4 atoms): 20 s on 8 vCPUs (AMD EPYC).", "r²SCAN+rVV10 search for saddles and their ends in our DFT code, with the learned potential PET-MAD choosing the steps (148 atoms): 876 s on 16 vCPUs (AMD EPYC).", "search for the lowest product with the learned potential PET-MAD and D3(BJ) (148 atoms): 419 s on 16 vCPUs (AMD EPYC).", "rev-vdW-DF2 single point in our DFT code, with a search for lower electronic states, 2 runs (144 to 148 atoms): 84 to 176 s each on 16 vCPUs (AMD EPYC, Intel Xeon Platinum 8488C).", "RPBE single point in our DFT code, with a search for lower electronic states, 2 runs (144 to 148 atoms): 182 to 233 s each on 16 vCPUs (AMD EPYC 9755, Intel Xeon).", "HSE06-D3(BJ) single point in our DFT code, with a search for lower electronic states (148 atoms): 28 s on one H100.", "rev-vdW-DF2 single point of a molecule in our DFT code, with a search for lower electronic states (4 atoms): 9 s on 8 vCPUs (AMD EPYC).", "RPBE single point of a molecule in our DFT code, with a search for lower electronic states (4 atoms): 6 s on 8 vCPUs (AMD EPYC).", "HSE06-D3(BJ) single point of a molecule in our DFT code, with a search for lower electronic states (4 atoms): 12 s on 8 vCPUs (AMD EPYC).", "HSE06-D3(BJ) single point in our DFT code, with a search for lower electronic states (144 atoms): 20 s on one H200.", "rev-vdW-DF2 single points on 3 structures in our DFT code, with a search for lower electronic states (148 atoms): 377 s on 16 vCPUs (AMD EPYC).", "RPBE single points on 3 structures in our DFT code, with a search for lower electronic states (148 atoms): 413 s on 16 vCPUs (AMD EPYC).", "HSE06-D3(BJ) single points on 3 structures in our DFT code, with a search for lower electronic states (148 atoms): 75 s on one H200.", "r²SCAN+rVV10 force constants by finite differences in our DFT code, 4 runs (144 to 148 atoms): 534 to 1,151 s each on 16 vCPUs (AMD EPYC).", "r²SCAN+rVV10 force constants by finite differences in our DFT code (4 atoms): 39 s on 8 vCPUs (AMD EPYC)."]}